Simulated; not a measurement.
{"formula": "ScPd2ZnAl2", "space_group": "P-3m1", "property": "electric field gradients and quadrupole couplings", "method": {"name": "r²SCAN", "program": "our DFT code", "known_error": "In our tests on 74 crystals, 83 quadrupole couplings of various elements lay typically 10% from the measured ones, and within 25% four times in five, though small ones can be far off."}, "notes": ["The gradients are for atoms at rest. Vzz is the tensor's principal value of largest size. A coupling is the size of eQVzz/h, for the isotope's tabulated quadrupole moment Q (Stone, IAEA, INDC(NDS)-0833, 2021).", "The gradient at Pd is what is left of large parts that cancel. In our repeats of gradients over 0.3 × 10²¹ V/m² that passed our other checks, our DFT code's and VASP's sizes differed by over a quarter at 3 of 36 sites of Pd and 12 of 55 of Pt."], "caution": "Some of these results are doubtful; see the notes after them.", "values": {"sites": {"Sc": {"Vzz_1e21_V_per_m2": -2.14, "asymmetry": 0.0, "isotope": "45Sc", "quadrupole_coupling_size_MHz": 11.4, "highest_NQR_line_MHz": 2.43}, "Pd": {"Vzz_1e21_V_per_m2": 6.02, "asymmetry": 0.0, "isotope": "105Pd", "quadrupole_coupling_size_MHz": 96.1, "highest_NQR_line_MHz": 28.8}, "Zn": {"Vzz_1e21_V_per_m2": -2.68, "asymmetry": 0.0, "isotope": "67Zn", "quadrupole_coupling_size_MHz": 7.91, "highest_NQR_line_MHz": 2.37}, "Al": {"Vzz_1e21_V_per_m2": 2.52, "asymmetry": 0.0, "Vzz_axis": "along c (towards a neighbouring Pd)", "isotope": "27Al", "quadrupole_coupling_size_MHz": 8.94, "highest_NQR_line_MHz": 2.68}}}, "structure": {"cell": {"a": 4.348, "c": 5.848}, "sites": [["Sc", "1a", 0, 0, 0], ["Pd", "2d", "1/3", "2/3", 0.2648], ["Zn", "1b", 0, 0, 0.5], ["Al", "2d", "1/3", "2/3", 0.7109]], "relaxed_in": "r²SCAN", "starting_structure": "a calculated one from the Alexandria database"}, "ground_state": {"method": "r²SCAN", "program": "our DFT code", "energy_above_hull_meV_per_atom": 94, "magnetic_order": "none"}, "notes_on_the_results": {"notes": ["By Löwdin's projections, Al's p orbital along the axis of Vzz holds 0.75 electrons, and the two across it 0.93 each on average. These counts move charge from anions to cations, so they compare only between sites with like neighbours, and to about 0.03 electron. In our tests an imbalance of under 0.2 electron followed the gradient poorly.", "At Sc, Pd and Zn, a coarser mesh of k-points may change the gradient by up to a quarter, or by 0.04 × 10²¹ V/m² where it is small."]}, "run_times": {"this_property": ["Our DFT code, r²SCAN single point with electric field gradients (6 atoms, 4,500 k-points): 11 s on 16 vCPUs (AMD EPYC).", "Our DFT code, r²SCAN single point with electric field gradients (6 atoms, 2,304 k-points): 32 s on 4 vCPUs (Intel Xeon).", "Our DFT code, r²SCAN single point (6 atoms, 972 k-points): 21 s on 4 vCPUs (Intel Xeon).", "Together these used 6.5 vCPU-minutes."]}}